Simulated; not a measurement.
{"formula": "Ba3SiO5", "space_group": "P-43m", "property": "electronic permittivity and Born charges", "method": {"name": "HSE06 perturbation theory, with the ions held, on the structure from r²SCAN", "program": "dft", "known_error": "In our tests of HSE06 on 19 crystals without moments, the electronic permittivity was typically 2% from the measured one, and at worst 35% too low."}, "notes": ["The indices and the reflectance, at normal incidence, hold well below the gap and above the vibrations, and the polarisability is by Clausius and Mossotti's relation.", "Tensors have x along a and y in the plane of a and b, and a Born tensor is that of the atom at its site's listed position, with a row for each direction of the field. An element's sites are numbered in the structure's order.", "The structure's stability wasn't tested in HSE06.", "The remaining notes are on the crystal's structure and ground state.", "The gap in r²SCAN is typically 20 to 30% too narrow, by our tests."], "structure": {"cell": {"a": 5.488}, "sites": [["Ba", "3c", 0, 0.5, 0.5], ["Si", "1a", 0, 0, 0], ["O", "1b", 0.5, 0.5, 0.5], ["O", "4e", 0.173, 0.173, 0.173]], "relaxed_in": "r²SCAN", "starting_structure": "a calculated one from the Open Quantum Materials Database"}, "values": {"electronic_permittivity": 3.17, "refractive_index": 1.78, "principal_refractive_indices": [1.779, 1.779, 1.779], "birefringence": 0.0, "reflectance_below_the_gap": 0.079, "electronic_polarisability_Å3_per_formula_unit": 16.5, "electronic_permittivity_tensor": [[3.17, 0, 0], [0, 3.17, 0], [0, 0, 3.17]], "born_charges_e": [{"site": "Ba", "mean": 2.62, "tensor": [[2.99, 0, 0], [0, 2.43, 0], [0, 0, 2.43]]}, {"site": "Si", "mean": 3.1}, {"site": "O1", "mean": -2.61}, {"site": "O2", "mean": -2.09, "tensor": [[-2.09, -0.36, -0.36], [-0.36, -2.09, -0.36], [-0.36, -0.36, -2.09]]}]}, "ground_state": {"method": "r²SCAN", "program": "dft", "energy_above_hull_meV_per_atom": 89, "magnetic_order": "none"}, "notes_on_the_results": {"notes": ["The remaining notes are on the crystal's structure and ground state.", "The crystal lies 89 meV per atom above another structure of this formula, a measured one (COD 2106454) in space group I4/mcm."]}, "run_times": {"this_property": ["HSE06 single point (9 atoms, 3×3×3 k-mesh): 6 s on 16 vCPUs (AMD EPYC).", "HSE06 DFPT permittivity and Born charges with their ground state (9 atoms, 3×3×3 k-mesh, further k-points of its own for the field's response): 27 s on 16 vCPUs (AMD EPYC).", "Together these used 8.8 vCPU-minutes."]}}